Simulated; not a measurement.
{"material": "Ti₃Rh₅ on AlN(0001)", "family": "contacts to nitride semiconductors", "design": {"semiconductor": "AlN", "face": "(0001)", "contact": "Ti3Rh5"}, "name": "Ti₃Rh₅ on AlN(0001)", "semiconductor": "AlN", "semiconductor_face": "(0001)", "contact": "Ti3Rh5", "contact_structure": "relaxed from COD 1523696", "contact_space_group": "Pbam", "spin": "none, so any magnetic order is left out", "terminating_element": null, "segregated_element": null, "method": "Periodic cells of alternating semiconductor and contact, each with two interfaces and its own orientation of the contact, which takes the strain. The learned potential PET-MAD chose each cell's endings and arrangement. Our DFT code then relaxed all but the semiconductor's middle in r²SCAN (PAW, 480 eV). A barrier joins r²SCAN's Fermi level to the bulk's HSE06 band edges through the electrostatic potential in that middle, with spin–orbit coupling in the valence edge. It is the named face's, and the interface energy is the mean of that face's and the opposite one's. The interface energy is against the bulk semiconductor and the strained contact, whose strain energy is the learned potential's, at the chemical potentials given, which are in the middle of any range that is left free, and against the pure element for any added atoms. That with no reservoir has each cell at the potentials that favour it least, of those that the two crystals allow. A relaxation has settled once its forces are under 0.12 eV/Å and the next step promises under 0.03 eV, or once they are under 0.35 eV/Å and two steps have gained under 0.03 eV.", "check_against_measurements": {"summary": "This method failed its comparison with measurements on such contacts. Against published electron barriers of 13 contacts on GaN and AlN, it was 1.16 eV off (root mean square), though studies of n-type and p-type layers differ by more than that among themselves. Within one study, the difference between two contacts was 1.00 eV off, which is worse than the 0.42 eV of predicting none. AlGaN₂, BN, most compounds and interface energies are unchecked. That comparison came before the search was made to favour stoichiometric faces, and a rerun of most of its cases was still worse than predicting none. The calculated gaps of GaN and AlN are 3.15 and 5.61 eV, against a measured 3.43 (Liu et al., MRS Proceedings) and 6.02 (Physical Review B 82, 075208, 2010). So these values are this method's, and aren't known to be a real contact's.", "properties": {}}, "notes": ["with one cell, the barrier is that of the arrangement found, and another search could give a different one", "on this polar face the barrier is rough, as the potential's slope in the semiconductor's middle is followed in a straight line to the face", "every interface is clean and at 0 K; the search lets the outer 3 to 4 Å of each crystal mix, which for a reactive metal can take up most or all of the contact, as that may be only 11 Å thick", "the search is short and can miss the lowest arrangement, and the barriers have no image lowering or band bending", "the k-mesh is shifted to leave out the zone's centre, so states at a band's very edge aren't sampled; a negative barrier means that the Fermi level lies in the band, and its size is rough", "VASP supplied the band edges' small steps from the k-mesh to the true extrema, and the spin–orbit shift", "in choosing the cells, any more or less N than a stoichiometric face has was priced at whichever end of the semiconductor's range of chemical potentials favours it least", "the search could add or remove outer atoms, so the element that meets the contact needn't be the one that usually ends this face"], "electron_barrier_eV": 2.79, "hole_barrier_eV": 2.82, "hse06_band_gap_eV": 5.61, "interface_energy_J_per_m2": 2.3, "interface_energy_with_no_reservoir_J_per_m2": 2.43, "values_are": "means over the cells", "cells_without_a_result": 0, "barrier_standard_error_eV": 0.27, "barrier_standard_error_is": "from the 0.27 eV by which such a contact's cells usually scatter", "chemical_potentials_against_the_elements_eV": {"Al": -1.63, "N": -1.63, "Ti": -1.12, "Rh": -0.67}, "cells": [{"contact_face": "(010)", "contact_strains_percent": [0.8, 0.2], "area_angstrom2": 66.8, "formula": "Al72N72Rh60Ti37", "electron_barrier_eV": 2.79, "hole_barrier_eV": 2.82, "interface_energy_J_per_m2": 2.3, "rough_electron_barrier_at_the_opposite_face_eV": 2.32, "k_mesh": [6, 2, 1], "largest_force_eV_per_angstrom": 0.042, "relaxation_settled": true, "thickest_mixed_layer_angstrom": 0.0, "contact_atoms": 97, "contact_atoms_over_3.6_angstrom_from_the_semiconductors": 76, "structure_from_the_learned_potential": {"lattice_angstrom": [[0.0, 5.38, 0.0], [-12.424, 0.0, 0.0], [3.943, 1.664, 43.912]], "species": ["Ti", "Ti", "Ti", "Rh", "Rh", "Rh", "Ti", "Rh", "Ti", "Rh", "Rh", "Rh", "Rh", "Ti", "Ti", "Rh", "Ti", "Ti", "Ti", "N", "N", "N", "N", "N", "N", "N", "N", "Al", "Al", "Al", "Al", "Al", "Al", "Al", "Al", "N", "N", "N", "N", "N", "N", "N", "N", "Al", "Al", "Al", "Al", "Al", "Al", "Al", "Al", "N", "N", "N", "N", "N", "N", "N", "N", "Al", "Al", "Al", "Al", "Al", "Al", "Al", "Al", "N", "N", "N", "N", "N", "N", "N", "N", "Al", "Al", "Al", "Al", "Al", "Al", "Al", "Al", "N", "N", "N", "N", "N", "N", "N", "N", "Al", "Al", "Al", "Al", "Al", "Al", "Al", "Al", "N", "N", "N", "N", "N", "N", "N", "N", "Al", "Al", "Al", "Al", "Al", "Al", "Al", "Al", "N", "N", "N", "N", "N", "N", "N", "N", "Al", "Al", "Al", "Al", "Al", "Al", "Al", "Al", "N", "N", "N", "N", "N", "N", "N", "N", "Al", "Al", "Al", "Al", "Al", "Al", "Al", "Al", "N", "N", "N", "N", "N", "N", "N", "N", "Al", "Al", "Al", "Al", "Al", "Al", "Al", "Al", "Rh", "Rh", "Rh", "Rh", "Rh", "Rh", "Ti", "Ti", "Ti", "Rh", "Rh", "Rh", "Ti", "Rh", "Ti", "Ti", "Rh", "Rh", "Rh", "Rh", "Rh", "Ti", "Ti", "Ti", "Rh", "Rh", "Rh", "Rh", "Rh", "Rh", "Ti", "Ti", "Ti", "Rh", "Rh", "Rh", "Ti", "Ti", "Ti", "Rh", "Rh", "Rh", "Rh", "Rh", "Rh", "Ti", "Ti", "Ti", "Rh", "Rh", "Rh", "Rh", "Rh", "Rh", "Ti", "Ti", "Ti", "Rh", "Rh", "Rh", "Ti", "Ti", "Ti", "Rh", "Rh", "Rh", "Rh", "Rh", "Rh", "Ti", "Ti", "Ti", "Rh", "Rh", "Rh", "Rh", "Rh", "Rh"], "cartesian_positions_angstrom": [[-8.024, 3.702, -15.168], [-12.326, 3.708, -15.101], [-3.811, 3.675, -15.055], [-8.012, 0.871, -14.86], [-3.784, 0.953, -14.74], [-12.446, 1.03, -14.604], [-10.172, 1.745, -14.027], [-10.13, 4.532, -13.816], [-5.99, 1.698, -13.745], [-5.968, 4.513, -13.703], [-1.842, 4.764, -13.489], [-8.117, 2.671, -12.652], [-4.067, 2.673, -12.528], [-1.496, 2.528, -12.419], [-12.132, 5.267, -12.272], [-11.524, 2.667, -12.294], [-3.686, 0.08, -12.223], [-8.582, 0.04, -12.238], [-6.164, 3.68, -11.455], [-1.571, 2.69, -10.366], [-12.403, 5.373, -10.305], [-9.255, 0.008, -10.316], [-7.67, 2.716, -10.281], [-3.162, 0.017, -10.268], [-4.742, 2.73, -10.257], [-10.874, 2.703, -10.235], [-6.214, 5.24, -10.186], [-9.31, 1.826, -9.76], [-1.559, 4.491, -9.761], [-3.123, 1.827, -9.731], [0.004, 1.806, -9.719], [-10.84, 4.479, -9.7], [-6.22, 1.659, -9.622], [-7.829, 4.468, -9.52], [-4.594, 4.491, -9.498], [-1.558, 4.488, -7.847], [-9.304, 1.796, -7.831], [-3.114, 1.803, -7.823], [-0.014, 1.797, -7.817], [-10.86, 4.5, -7.809], [-6.21, 1.762, -7.76], [-7.777, 4.474, -7.694], [-4.647, 4.476, -7.681], [-10.873, 2.694, -7.215], [-0.004, 0.006, -7.209], [-1.553, 2.701, -7.202], [-3.072, 0.017, -7.16], [-9.341, 0.022, -7.151], [-7.776, 2.663, -7.141], [-4.651, 2.663, -7.136], [-6.215, 5.364, -7.102], [-9.325, 0.006, -5.273], [-10.871, 2.691, -5.309], [-6.213, 5.376, -5.244], [-7.767, 2.679, -5.267], [-3.094, 5.385, -5.28], [-4.657, 2.679, -5.264], [-0.003, 0.001, -5.308], [-1.555, 2.695, -5.304], [-10.879, 4.481, -4.681], [-0.0, 1.794, -4.689], [-7.775, 4.479, -4.665], [-9.329, 1.795, -4.667], [-4.649, 4.48, -4.668], [-6.213, 1.791, -4.655], [-1.545, 4.483, -4.676], [-3.096, 1.794, -4.666], [-10.871, 4.483, -2.781], [0.0, 1.793, -2.781], [-7.765, 4.483, -2.781], [-9.318, 1.793, -2.781], [-4.659, 4.483, -2.781], [-6.212, 1.793, -2.781], [-1.553, 4.483, -2.781], [-3.106, 1.793, -2.781], [-9.318, 0.0, -2.193], [-10.871, 2.69, -2.193], [-6.212, 5.38, -2.193], [-7.765, 2.69, -2.193], [-3.106, 5.38, -2.193], [-4.659, 2.69, -2.193], [0.0, 0.0, -2.193], [-1.553, 2.69, -2.193], [-9.318, 0.0, -0.294], [-10.871, 2.69, -0.294], [-6.212, 5.38, -0.294], [-7.765, 2.69, -0.294], [-3.106, 5.38, -0.294], [-4.659, 2.69, -0.294], [0.0, 0.0, -0.294], [-1.553, 2.69, -0.294], [-10.871, 4.483, 0.294], [0.0, 1.793, 0.294], [-7.765, 4.483, 0.294], [-9.318, 1.793, 0.294], [-4.659, 4.483, 0.294], [-6.212, 1.793, 0.294], [-1.553, 4.483, 0.294], [-3.106, 1.793, 0.294], [-10.871, 4.483, 2.193], [0.0, 1.793, 2.193], [-7.765, 4.483, 2.193], [-9.318, 1.793, 2.193], [-4.659, 4.483, 2.193], [-6.212, 1.793, 2.193], [-1.553, 4.483, 2.193], [-3.106, 1.793, 2.193], [-9.318, 0.0, 2.781], [-10.871, 2.69, 2.781], [-6.212, 5.38, 2.781], [-7.765, 2.69, 2.781], [-3.106, 5.38, 2.781], [-4.659, 2.69, 2.781], [0.0, 0.0, 2.781], [-1.553, 2.69, 2.781], [-9.328, 0.0, 4.69], [-10.876, 2.694, 4.693], [-6.211, 5.378, 4.679], [-7.771, 2.685, 4.681], [-3.095, 5.38, 4.69], [-4.652, 2.685, 4.681], [-0.0, 0.004, 4.703], [-1.547, 2.694, 4.693], [-10.876, 4.481, 5.284], [0.0, 1.798, 5.282], [-7.77, 4.481, 5.242], [-9.328, 1.795, 5.266], [-4.653, 4.481, 5.243], [-6.212, 1.796, 5.247], [-1.548, 4.481, 5.286], [-3.096, 1.794, 5.266], [-7.768, 4.48, 7.137], [-4.652, 4.48, 7.139], [-6.21, 1.799, 7.151], [-3.089, 1.796, 7.183], [-9.333, 1.796, 7.183], [0.001, 1.803, 7.21], [-10.874, 4.48, 7.216], [-1.548, 4.48, 7.218], [-6.211, 5.374, 7.679], [-7.769, 2.695, 7.712], [-4.652, 2.695, 7.714], [-9.3, 5.378, 7.734], [-3.123, 5.379, 7.739], [0.001, 0.017, 7.784], [-10.874, 2.687, 7.795], [-1.548, 2.686, 7.795], [-6.214, 5.364, 9.565], [-7.776, 2.675, 9.626], [-4.646, 2.676, 9.628], [-9.26, 5.364, 9.648], [-3.164, 5.366, 9.655], [-12.422, 0.024, 9.709], [-1.539, 2.673, 9.76], [-10.886, 2.674, 9.764], [-6.212, 1.769, 10.134], [-1.578, 4.515, 10.225], [-10.844, 4.516, 10.23], [-9.279, 1.758, 10.263], [-3.144, 1.761, 10.274], [-4.722, 4.451, 10.288], [-7.704, 4.449, 10.287], [-0.001, 1.765, 10.518], [-1.987, 3.014, 12.175], [-10.378, 3.029, 12.184], [-6.182, 3.16, 12.264], [-6.186, 0.403, 12.329], [-10.219, 0.349, 12.403], [-2.135, 0.339, 12.411], [-12.39, 4.425, 13.169], [-4.148, 4.403, 13.286], [-8.216, 4.41, 13.284], [-12.393, 1.808, 13.575], [-4.126, 1.879, 13.645], [-8.234, 1.884, 13.659], [-6.176, 0.887, 14.733], [-2.023, 3.559, 14.751], [-10.328, 0.883, 14.746], [-2.034, 0.886, 14.749], [-10.336, 3.553, 14.764], [-6.175, 3.556, 14.909], [-12.392, 5.309, 15.822], [-4.093, 5.327, 15.867], [-8.262, 5.326, 15.867], [-12.395, 2.767, 16.173], [-4.087, 2.76, 16.195], [-8.269, 2.763, 16.202], [-2.02, 1.555, 17.175], [-6.175, 1.583, 17.177], [-10.336, 1.562, 17.169], [-2.03, 4.25, 17.506], [-6.177, 4.291, 17.546], [-10.329, 4.257, 17.509], [-12.394, 0.097, 18.425], [-4.1, 0.1, 18.446], [-8.258, 0.101, 18.445], [-12.39, 2.635, 18.813], [-4.098, 2.632, 18.827], [-8.254, 2.632, 18.827], [-2.033, 3.579, 19.916], [-6.179, 3.568, 19.922], [-10.323, 3.578, 19.913], [-2.031, 0.889, 19.927], [-6.178, 0.878, 19.924], [-10.324, 0.888, 19.918], [-12.386, 4.522, 21.016], [-4.105, 4.518, 21.022], [-8.254, 4.518, 21.021], [-12.386, 1.681, 21.383], [-4.104, 1.676, 21.383], [-8.254, 1.677, 21.388], [-2.033, 2.886, 22.32], [-6.18, 2.877, 22.317], [-10.321, 2.902, 22.328], [-2.029, 0.196, 22.676], [-6.185, 0.188, 22.687], [-10.32, 0.217, 22.673], [-12.378, 4.371, 23.613], [-4.104, 4.363, 23.609], [-8.263, 4.366, 23.614], [-12.378, 1.83, 23.986], [-4.105, 1.82, 23.978], [-8.257, 1.828, 23.989], [-2.01, 0.886, 25.074], [-6.193, 0.879, 25.078], [-10.325, 0.9, 25.094], [-2.017, 3.576, 25.07], [-6.189, 3.562, 25.072], [-10.322, 3.593, 25.073], [-12.368, 5.295, 26.203], [-4.082, 5.318, 26.157], [-8.287, 5.317, 26.197], [-12.357, 2.741, 26.586], [-4.08, 2.76, 26.507], [-8.314, 2.757, 26.6], [-1.977, 1.514, 27.478], [-6.243, 1.637, 27.45], [-10.309, 1.414, 27.616], [-1.999, 4.206, 27.839], [-6.205, 4.334, 27.719], [-10.329, 4.098, 27.83]]}, "structure_relaxed_in_r2scan": {"lattice_angstrom": [[0.0, 5.38, 0.0], [-12.424, 0.0, 0.0], [3.928, 1.544, 43.926]], "species": ["Ti", "Ti", "Ti", "Rh", "Rh", "Rh", "Ti", "Rh", "Ti", "Rh", "Rh", "Rh", "Rh", "Ti", "Ti", "Rh", "Ti", "Ti", "Ti", "N", "N", "N", "N", "N", "N", "N", "N", "Al", "Al", "Al", "Al", "Al", "Al", "Al", "Al", "N", "N", "N", "N", "N", "N", "N", "N", "Al", "Al", "Al", "Al", "Al", "Al", "Al", "Al", "N", "N", "N", "N", "N", "N", "N", "N", "Al", "Al", "Al", "Al", "Al", "Al", "Al", "Al", "N", "N", "N", "N", "N", "N", "N", "N", "Al", "Al", "Al", "Al", "Al", "Al", "Al", "Al", "N", "N", "N", "N", "N", "N", "N", "N", "Al", "Al", "Al", "Al", "Al", "Al", "Al", "Al", "N", "N", "N", "N", "N", "N", "N", "N", "Al", "Al", "Al", "Al", "Al", "Al", "Al", "Al", "N", "N", "N", "N", "N", "N", "N", "N", "Al", "Al", "Al", "Al", "Al", "Al", "Al", "Al", "N", "N", "N", "N", "N", "N", "N", "N", "Al", "Al", "Al", "Al", "Al", "Al", "Al", "Al", "N", "N", "N", "N", "N", "N", "N", "N", "Al", "Al", "Al", "Al", "Al", "Al", "Al", "Al", "Rh", "Rh", "Rh", "Rh", "Rh", "Rh", "Ti", "Ti", "Ti", "Rh", "Rh", "Rh", "Ti", "Rh", "Ti", "Ti", "Rh", "Rh", "Rh", "Rh", "Rh", "Ti", "Ti", "Ti", "Rh", "Rh", "Rh", "Rh", "Rh", "Rh", "Ti", "Ti", "Ti", "Rh", "Rh", "Rh", "Ti", "Ti", "Ti", "Rh", "Rh", "Rh", "Rh", "Rh", "Rh", "Ti", "Ti", "Ti", "Rh", "Rh", "Rh", "Rh", "Rh", "Rh", "Ti", "Ti", "Ti", "Rh", "Rh", "Rh", "Ti", "Ti", "Ti", "Rh", "Rh", "Rh", "Rh", "Rh", "Rh", "Ti", "Ti", "Ti", "Rh", "Rh", "Rh", "Rh", "Rh", "Rh"], "cartesian_positions_angstrom": [[-8.018, 3.729, -15.168], [-12.316, 3.742, -15.06], [-3.773, 3.721, -15.028], [-7.996, 0.872, -14.83], [-3.747, 0.994, -14.678], [-12.382, 1.04, -14.635], [-10.144, 1.807, -13.991], [-10.142, 4.608, -13.769], [-5.96, 1.736, -13.722], [-5.953, 4.559, -13.714], [-1.813, 4.831, -13.47], [-8.088, 2.785, -12.658], [-4.103, 2.761, -12.466], [-1.508, 2.53, -12.426], [-12.156, 5.377, -12.249], [-11.538, 2.647, -12.29], [-3.639, 0.122, -12.192], [-8.588, 0.064, -12.216], [-6.164, 3.725, -11.464], [-1.58, 2.69, -10.354], [-12.393, 5.374, -10.28], [-9.242, 0.015, -10.297], [-7.685, 2.713, -10.229], [-3.169, 0.022, -10.235], [-4.735, 2.727, -10.212], [-10.875, 2.703, -10.208], [-6.215, 5.255, -10.137], [-9.308, 1.829, -9.749], [-1.559, 4.488, -9.779], [-3.127, 1.834, -9.724], [-0.001, 1.811, -9.731], [-10.829, 4.482, -9.714], [-6.222, 1.681, -9.622], [-7.822, 4.463, -9.513], [-4.601, 4.486, -9.492], [-1.556, 4.484, -7.832], [-9.309, 1.793, -7.801], [-3.111, 1.802, -7.796], [-0.018, 1.796, -7.802], [-10.858, 4.5, -7.795], [-6.21, 1.769, -7.732], [-7.779, 4.475, -7.67], [-4.647, 4.476, -7.658], [-10.877, 2.693, -7.226], [-0.003, 0.004, -7.222], [-1.552, 2.701, -7.206], [-3.068, 0.015, -7.167], [-9.343, 0.02, -7.152], [-7.777, 2.663, -7.146], [-4.65, 2.664, -7.139], [-6.215, 5.369, -7.111], [-9.327, 0.006, -5.261], [-10.873, 2.691, -5.301], [-6.213, 5.374, -5.236], [-7.768, 2.68, -5.256], [-3.092, 5.385, -5.271], [-4.656, 2.679, -5.253], [-0.002, -0.0, -5.301], [-1.554, 2.696, -5.292], [-10.88, 4.48, -4.689], [0.0, 1.793, -4.699], [-7.775, 4.48, -4.674], [-9.33, 1.796, -4.676], [-4.648, 4.481, -4.677], [-6.213, 1.79, -4.663], [-1.544, 4.483, -4.684], [-3.095, 1.795, -4.674], [-10.871, 4.483, -2.781], [0.0, 1.793, -2.781], [-7.765, 4.483, -2.781], [-9.318, 1.793, -2.781], [-4.659, 4.483, -2.781], [-6.212, 1.793, -2.781], [-1.553, 4.483, -2.781], [-3.106, 1.793, -2.781], [-9.318, 0.0, -2.193], [-10.871, 2.69, -2.193], [-6.212, 5.38, -2.193], [-7.765, 2.69, -2.193], [-3.106, 5.38, -2.193], [-4.659, 2.69, -2.193], [0.0, 0.0, -2.193], [-1.553, 2.69, -2.193], [-9.318, 0.0, -0.294], [-10.871, 2.69, -0.294], [-6.212, 5.38, -0.294], [-7.765, 2.69, -0.294], [-3.106, 5.38, -0.294], [-4.659, 2.69, -0.294], [0.0, 0.0, -0.294], [-1.553, 2.69, -0.294], [-10.871, 4.483, 0.294], [0.0, 1.793, 0.294], [-7.765, 4.483, 0.294], [-9.318, 1.793, 0.294], [-4.659, 4.483, 0.294], [-6.212, 1.793, 0.294], [-1.553, 4.483, 0.294], [-3.106, 1.793, 0.294], [-10.871, 4.483, 2.193], [0.0, 1.793, 2.193], [-7.765, 4.483, 2.193], [-9.318, 1.793, 2.193], [-4.659, 4.483, 2.193], [-6.212, 1.793, 2.193], [-1.553, 4.483, 2.193], [-3.106, 1.793, 2.193], [-9.318, 0.0, 2.781], [-10.871, 2.69, 2.781], [-6.212, 5.38, 2.781], [-7.765, 2.69, 2.781], [-3.106, 5.38, 2.781], [-4.659, 2.69, 2.781], [0.0, 0.0, 2.781], [-1.553, 2.69, 2.781], [-9.326, 0.009, 4.681], [-10.876, 2.702, 4.683], [-6.212, 5.388, 4.67], [-7.77, 2.694, 4.673], [-3.097, 5.389, 4.682], [-4.654, 2.695, 4.674], [-0.0, 0.012, 4.693], [-1.548, 2.702, 4.683], [-10.875, 4.49, 5.289], [-0.0, 1.808, 5.288], [-7.768, 4.491, 5.251], [-9.327, 1.805, 5.271], [-4.655, 4.491, 5.253], [-6.212, 1.804, 5.257], [-1.549, 4.49, 5.29], [-3.096, 1.805, 5.272], [-7.766, 4.496, 7.135], [-4.658, 4.496, 7.137], [-6.211, 1.814, 7.149], [-3.091, 1.813, 7.172], [-9.333, 1.813, 7.172], [-0.0, 1.819, 7.198], [-10.874, 4.494, 7.201], [-1.55, 4.494, 7.204], [-6.213, 5.389, 7.714], [-7.77, 2.712, 7.734], [-4.652, 2.711, 7.736], [-9.301, 5.395, 7.748], [-3.124, 5.396, 7.752], [0.001, 0.032, 7.794], [-10.876, 2.702, 7.811], [-1.549, 2.701, 7.813], [-6.215, 5.385, 9.586], [-7.774, 2.697, 9.626], [-4.647, 2.696, 9.629], [-9.265, 5.384, 9.632], [-3.159, 5.386, 9.637], [-12.421, 0.04, 9.696], [-1.542, 2.687, 9.75], [-10.882, 2.688, 9.749], [-6.212, 1.795, 10.159], [-1.575, 4.54, 10.241], [-10.846, 4.539, 10.247], [-9.271, 1.774, 10.28], [-3.153, 1.774, 10.298], [-4.708, 4.475, 10.323], [-7.72, 4.473, 10.33], [0.001, 1.784, 10.513], [-1.975, 3.047, 12.166], [-10.376, 3.064, 12.182], [-6.187, 3.17, 12.296], [-6.183, 0.424, 12.385], [-10.149, 0.378, 12.403], [-2.2, 0.365, 12.414], [-12.391, 4.369, 13.176], [-4.123, 4.344, 13.288], [-8.238, 4.342, 13.295], [-12.387, 1.77, 13.601], [-4.141, 1.851, 13.705], [-8.215, 1.85, 13.717], [-6.177, 0.749, 14.769], [-2.01, 3.423, 14.78], [-10.331, 0.761, 14.735], [-2.026, 0.77, 14.737], [-10.347, 3.422, 14.795], [-6.176, 3.446, 14.929], [-12.392, 5.194, 15.852], [-4.08, 5.189, 15.892], [-8.272, 5.192, 15.896], [-12.392, 2.646, 16.23], [-4.079, 2.645, 16.238], [-8.274, 2.645, 16.238], [-2.022, 1.417, 17.195], [-6.175, 1.47, 17.19], [-10.335, 1.424, 17.192], [-2.025, 4.118, 17.519], [-6.177, 4.18, 17.566], [-10.33, 4.127, 17.524], [-12.391, -0.007, 18.442], [-4.09, 0.008, 18.46], [-8.263, 0.012, 18.462], [-12.39, 2.531, 18.838], [-4.098, 2.532, 18.854], [-8.255, 2.534, 18.852], [-2.031, 3.532, 19.943], [-6.178, 3.522, 19.951], [-10.323, 3.536, 19.941], [-2.029, 0.836, 19.942], [-6.176, 0.824, 19.94], [-10.328, 0.841, 19.943], [-12.389, 4.53, 21.052], [-4.101, 4.529, 21.056], [-8.254, 4.528, 21.054], [-12.392, 1.691, 21.424], [-4.091, 1.687, 21.427], [-8.26, 1.683, 21.424], [-2.027, 2.945, 22.379], [-6.182, 2.901, 22.354], [-10.323, 2.929, 22.368], [-2.032, 0.254, 22.688], [-6.177, 0.214, 22.707], [-10.322, 0.247, 22.703], [-12.391, 4.386, 23.636], [-4.091, 4.37, 23.628], [-8.263, 4.376, 23.63], [-12.386, 1.844, 24.019], [-4.103, 1.841, 24.01], [-8.257, 1.836, 24.016], [-2.015, 0.844, 25.11], [-6.192, 0.833, 25.113], [-10.327, 0.87, 25.13], [-2.01, 3.523, 25.145], [-6.192, 3.515, 25.109], [-10.33, 3.564, 25.092], [-12.365, 5.221, 26.249], [-4.088, 5.225, 26.192], [-8.291, 5.232, 26.232], [-12.342, 2.666, 26.629], [-4.09, 2.688, 26.561], [-8.317, 2.681, 26.623], [-1.974, 1.44, 27.508], [-6.249, 1.535, 27.493], [-10.312, 1.32, 27.663], [-1.981, 4.13, 27.897], [-6.214, 4.243, 27.774], [-10.322, 3.993, 27.879]]}}], "notes_on_the_results": {"notes": ["the search could add or remove atoms at the chemical potentials given, as if from a reservoir, and the interface energy includes what that gained; had the two crystals been their only source, with pure elements left over, the same cells would give 2.43 J/m², or less if those elements reacted in turn"]}, "run_times": ["structure search with the learned potential PET-MAD (241 atoms): 1,502 s on 16 vCPUs (AMD EPYC).", "r²SCAN relaxation in our DFT code (241 atoms): 1,390 s on 16 vCPUs (Intel Xeon).", "r²SCAN single point in our DFT code (241 atoms): 3,191 s on 16 vCPUs (Intel Xeon)."]}